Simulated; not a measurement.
{"formula": "C22H17As", "space_group": "P2_1", "property": "orbital make-up of the electronic states", "method": {"name": "r²SCAN+rVV10, with Löwdin's projections of the states", "program": "our DFT code", "known_error": "In our tests on 61 crystals, our DFT code and VASP agreed within 0.05 eV on a centre and 1 point on a share nine times in ten, but another choice of orbitals often changes a share by 10 to 60% of itself, and typically moves a centre by 0.1 eV, or by 0.3 for an early metal's d and 0.7 for a metal's p."}, "notes": ["Our DFT code projects the states on free atoms' orbitals, made orthogonal by Löwdin's method, and our own script averages over energy, so counts and shares are approximate.", "A shell's centre is the mean energy of the middle 80% of its filled states, over all its element's atoms, and its marks are the means around their 10% and 90% points. Its count includes its share of the bonds, so a formally empty shell has one too.", "Energies are from the valence-band top, and states are counted down to −12 eV, or −17 for C 2p, As 4s and As 4p. A shell may have gaps between its marks, so its centre is a mean and needn't be a level. Weight in a distant band can pull a mark far out, and the centre too.", "The shares of the highest filled and the lowest empty state are means over any states that are degenerate with them. Those within 0.3 eV can differ, since a flatter band nearby can outweigh that state.", "The rest of the states lies in shells that aren't named, such as most elements' outer s, or in no orbital, as between the atoms.", "The remaining notes are on the crystal's structure and ground state.", "In a crystal of molecules, the gap in r²SCAN+rVV10 was typically 35 to 45% narrower than by G₀W₀ in our tests."], "values": {"filled_shells": {"C 2p": {"electrons_per_atom": 3.1, "centre_eV": -5.42, "lower_mark_eV": -11.6, "upper_mark_eV": -1.5}, "H 1s": {"electrons_per_atom": 0.7, "centre_eV": -6.17, "lower_mark_eV": -10.0, "upper_mark_eV": -3.4}, "As 4s": {"electrons_per_atom": 1.5, "centre_eV": -9.4, "lower_mark_eV": -13.6, "upper_mark_eV": -1.9}, "As 4p": {"electrons_per_atom": 2.9, "centre_eV": -3.0, "lower_mark_eV": -9.0, "upper_mark_eV": -0.9}}, "shares_within_0.3_eV_of_the_valence_band_top_percent": {"C 2p": 98, "the rest": 1}, "shares_within_0.3_eV_of_the_conduction_band_bottom_percent": {"C 2p": 90, "As 4p": 3, "As 4s": 1, "H 1s": 1, "the rest": 5}, "shares_of_the_highest_filled_state_percent": {"C 2p": 99, "the rest": 1}, "shares_of_the_lowest_empty_state_percent": {"C 2p": 91, "As 4p": 2, "As 4s": 1, "H 1s": 1, "the rest": 6}}, "structure": {"cell": {"a": 12.034, "b": 5.79, "c": 12.296, "beta": 114.77}, "sites": [["C", "2a", 0.0236, 0, 0.3016], ["C", "2a", 0.0207, 0.1919, 0.3644], ["C", "2a", 0.0375, 0.2532, 0.8802], ["C", "2a", 0.0492, 0.4586, 0.8252], ["C", "2a", 0.0995, 0.1955, 0.49], ["C", "2a", 0.1061, 0.2156, 1.0018], ["C", "2a", 0.1336, 0.6244, 0.8967], ["C", "2a", 0.1717, 0.0074, 0.537], ["C", "2a", 0.1887, 0.3823, 0.071], ["C", "2a", 0.2023, 0.5864, 0.0177], ["C", "2a", 0.2506, 0.9677, 0.6624], ["C", "2a", 0.2593, 0.1295, 0.7511], ["C", "2a", 0.271, 0.7731, 0.3748], ["C", "2a", 0.2967, 0.9586, 0.3169], ["C", "2a", 0.3185, 0.7627, 0.6998], ["C", "2a", 0.3317, 0.0873, 0.8712], ["C", "2a", 0.3474, 0.5802, 0.4065], ["C", "2a", 0.3913, 0.7214, 0.82], ["C", "2a", 0.398, 0.9508, 0.2903], ["C", "2a", 0.3983, 0.8827, 0.9064], ["C", "2a", 0.4497, 0.5737, 0.3808], ["C", "2a", 0.4744, 0.7582, 0.3219], ["H", "2a", 0.0268, 0.6215, 0.1726], ["H", "2a", 0.0389, 0.8378, 0.6758], ["H", "2a", 0.0945, 0.0559, 0.042], ["H", "2a", 0.0985, 0.3442, 0.5434], ["H", "2a", 0.1456, 0.7845, 0.8574], ["H", "2a", 0.2075, 0.289, 0.7262], ["H", "2a", 0.2425, 0.3564, 0.166], ["H", "2a", 0.2371, 0.1084, 0.2929], ["H", "2a", 0.2666, 0.7166, 0.0714], ["H", "2a", 0.313, 0.6335, 0.6337], ["H", "2a", 0.3276, 0.4342, 0.4509], ["H", "2a", 0.3338, 0.2131, 0.9375], ["H", "2a", 0.4173, 0.0956, 0.2448], ["H", "2a", 0.441, 0.56, 0.8465], ["H", "2a", 0.4527, 0.8455, 1.0002], ["H", "2a", 0.4467, 0.2508, 0.6993], ["H", "2a", 0.5096, 0.4243, 0.4068], ["As", "2a", 0.1287, 0.7712, 0.4127]], "relaxed_in": "r²SCAN+rVV10", "starting_structure": "a measured one from the Crystallography Open Database"}, "ground_state": {"method": "r²SCAN+rVV10", "program": "our DFT code", "energy_above_hull_meV_per_atom": 193, "magnetic_order": "none"}, "notes_on_the_results": {"notes": ["The remaining notes are on the crystal's structure and ground state.", "Its volume ends 7% smaller than in the measured structure from which it began. The calculation leaves out thermal and zero-point expansion."]}, "run_times": {"this_property": ["Our DFT code, r²SCAN+rVV10 single point with density of states (80 atoms, 45 k-points, 250-point k-mesh for the density of states): 6.7 min on 16 vCPUs (Intel Xeon)."]}}